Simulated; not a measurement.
{"title": "On MnCl₂(10-14), one Mn atom takes 1 CF₃COO in exchange for the surface's halide", "sort": "ligand exchange", "process": "A model of a step in thermal atomic layer etching. Materials and reagents are varied systematically, so this pair needn't be a known or workable etch.", "surface": "MnCl₂(10-14). The reacting atom is one of the top Mn atoms, chosen for its low coordination. It starts with 5 Cl as neighbours, of which no Cl is terminal.", "notation": "Each energy is that of its equation's right side less the left, so it's negative where energy is released. What isn't in square brackets is a gas.", "series": [{"series": "On chlorides, heavier halides and chlorinated surfaces, a metal atom takes 1 CF₃COO in exchange for the surface's halide", "what_changes": "the surface", "here": "MnCl₂(10-14)"}, {"series": "On the (10-14) face of a dichloride of the CdCl₂ type, a metal atom takes 1 CF₃COO in exchange for the surface's halide", "what_changes": "the compound", "here": "MnCl₂"}, {"series": "On MnCl₂(10-14), one Mn atom takes 1 of an anionic ligand in exchange for the surface's halide", "what_changes": "the ligand", "here": "CF₃COO"}, {"series": "On MnCl₂(10-14), one Mn atom takes one CF₃COO after another", "what_changes": "their number", "here": 1}], "method": {"slab": "The slab was cut from the crystal, at r²SCAN+rVV10's lattice, as a stoichiometric and nonpolar one whose ending the learned potential PET-MAD chose. Both its sides were relaxed in r²SCAN+rVV10 before its lowest atoms were held. Its ions start in high spin, all parallel. The searches for lower electronic states keep that order, and no Hubbard U is used. For this record DFT relaxed all but the 18 held atoms of the slab's 72 (Mn₂₄Cl₄₈), in a periodic cell of 13.15 by 13.15 Å at 66° (1.58 nm²) that is 27.5 Å high.", "dft": "Plane-wave PAW DFT in our DFT code, with a cutoff of 570 eV (around which the plane waves fade out), the Γ point alone, Gaussian smearing of 0.02 eV and a dipole correction. Each gas is one molecule in a box, at the same cutoff. Structures were converged on r²SCAN+rVV10's own forces, to 0.03 eV/Å unless a doubt says otherwise, by our optimiser, in which a learned potential only chooses the next point. Each energy is then a single point with a search for lower electronic states, magnetic ones included. The values in HSE06-D3(BJ), rev-vdW-DF2, RPBE and ωB97M-V are such single points on r²SCAN+rVV10's structures, and not those methods' own minima or saddles. RPBE has no dispersion term, so can put a state that dispersion binds, as it does a large adsorbed molecule, far too high.", "search": "Each changed surface was searched with the potential PET-MAD-S 1.6, learned from r²SCAN without spin, with D3(BJ) added, in 144 to 480 relaxations from random starts, short hot dynamics, ligands placed anew and hops of anions. That potential was shown Mg in place of Mn. The lowest forms were then annealed and ranked again by a second learned potential, for further starts. Only forms in which every ligand is whole and bonded to the reacting atom, and no other metal atom has moved by over 1.6 Å, were counted. Those counts include a deeper search, from new starts and with more moves of anions, for the surface without its Mn atom and 2 Cl. The vacancy was also searched without the limit on moves, which gained 0.1 eV at most. Molecules' shapes and spins were searched with the learned potential OrbMol-v2. DFT relaxed the lowest one or few of each, and its own lowest is given. A lower form may exist.", "crystal": "The bulk crystal is MnCl₂ in the space group R-3m, relaxed in r²SCAN+rVV10, with a 7×7×7 mesh of k-points. It starts as a ferromagnet, and its largest moment in μB ends at 4.6 in HSE06-D3(BJ), 4.6 in RPBE, 4.5 in rev-vdW-DF2, 4.6 in r²SCAN+rVV10 and 4.6 in ωB97M-V."}, "known_errors": ["This sort missed our check against the temperatures at which chlorosilanes and TiCl₄ begin to etch fluoride powders, which tests only an order. Over 17 cases, the energy of an atom's whole removal from one flat face in r²SCAN+rVV10 put 28 of 38 like pairs (74%) in the measured order, where the mark was 75% and chance gives 50%. Those cases rest on seven slabs, and no other ligand or sort of surface was tested.", "A search with twice the effort and another seed led DFT to a form of one of the changed surfaces over 0.1 eV lower in 11 of 46 repeated cases (by up to 1.33 eV). Those repeats were made without any deeper search. On halides, slabs with 1.5 to 2.1 times the atoms changed 12 cases' energies by 0.076 eV on average (2.1% of their mean size), and by at most 0.22. VASP, on the same structures and where it found the same total moments, changed 26 cases' energies by 0.035 eV on average (1.3% of their mean size), and by at most 0.18. A finer k-mesh changed 24 cases' energies by 0.007 eV on average (0.2% of their mean size), and by at most 0.08.", "With two or more ligands on the atom, one search alone can miss a far lower form. ", "Molecules and crystals passed our check of the changes between like cases, against measured or tabulated enthalpies, which include the vibrations that these energies lack. r²SCAN+rVV10's mean errors, with their shares of the enthalpies' mean size, were 0.17 eV (5%) for 19 sublimations of halides, 0.10 eV (9%) for 13 gaseous dimers and adducts, 0.31 eV (33%) for 9 gas reactions that each exchange two to four F for Cl (half of it from InF₃ alone) and 0.33 eV (35%) for 4 reactions that form gaseous acetylacetonates. In the first two groups its values mostly lie above the enthalpies. On r²SCAN+rVV10's structures the four shares were 4, 8, 50 and 52% in HSE06-D3(BJ); 11, 10, 39 and 46% in rev-vdW-DF2; 43, 42, 41 and 53% in RPBE; 4, 5, 35 and 24% in ωB97M-V.", "Energies are electronic ones, extrapolated to no smearing, with no zero-point, thermal or entropy terms and no spin–orbit coupling. They hold for this slab and coverage, and the slab's size wasn't varied for this case.", "These are differences between minima. No barrier was calculated, nor any decomposition of the ligands, and each gas is the one written molecule, though some would condense or form larger ones."], "values": [{"quantity": "energy to take up the last ligand from its acid", "definition": "[the starting surface] + CF₃COOH → [the surface with 1 CF₃COO on its Mn atom and 1 Cl fewer] + HCl", "eV": {"r²SCAN+rVV10": 0.07, "HSE06-D3(BJ)": 0.27, "rev-vdW-DF2": 0.18, "RPBE": 0.73, "ωB97M-V": 0.1}, "agreement": "The 4 methods with dispersion agree on the sign, and span 0.20 eV. RPBE, without dispersion, has the same sign as r²SCAN+rVV10."}, {"quantity": "energy for the atom to leave with its ligands", "definition": "[the surface with 1 CF₃COO on its Mn atom and 1 Cl fewer] → [the surface without its Mn atom and 2 Cl] + MnCl(CF₃COO)", "eV": {"r²SCAN+rVV10": 2.95, "HSE06-D3(BJ)": 2.97, "rev-vdW-DF2": 2.37, "RPBE": 0.66, "ωB97M-V": 3.15}, "agreement": "The 4 methods with dispersion agree on the sign, and span 0.78 eV, or 26% of r²SCAN+rVV10's value. RPBE, without dispersion, has the same sign as r²SCAN+rVV10."}, {"quantity": "energy for the atom to leave as its plain halide", "definition": "[the starting surface] → [the surface without its Mn atom and 2 Cl] + MnCl₂", "eV": {"r²SCAN+rVV10": 2.81, "HSE06-D3(BJ)": 3.01, "rev-vdW-DF2": 2.31, "RPBE": 1.07, "ωB97M-V": 3.09}, "agreement": "The 4 methods with dispersion agree on the sign, and span 0.78 eV, or 28% of r²SCAN+rVV10's value. RPBE, without dispersion, has the same sign as r²SCAN+rVV10."}, {"quantity": "energy of the whole removal from this site", "definition": "[the starting surface] + CF₃COOH → [the surface without its Mn atom and 2 Cl] + MnCl(CF₃COO) + HCl", "eV": {"r²SCAN+rVV10": 3.01, "HSE06-D3(BJ)": 3.24, "rev-vdW-DF2": 2.55, "RPBE": 1.4, "ωB97M-V": 3.25}, "agreement": "The 4 methods with dispersion agree on the sign, and span 0.70 eV, or 23% of r²SCAN+rVV10's value. RPBE, without dispersion, has the same sign as r²SCAN+rVV10."}, {"quantity": "energy of the whole removal from the bulk crystal", "definition": "[one Mn atom's share of the bulk crystal] + CF₃COOH → MnCl(CF₃COO) + HCl", "eV": {"r²SCAN+rVV10": 2.5, "HSE06-D3(BJ)": 2.64, "rev-vdW-DF2": 2.14, "RPBE": 1.19, "ωB97M-V": 2.63}, "agreement": "The 4 methods with dispersion agree on the sign, and span 0.50 eV, or 20% of r²SCAN+rVV10's value. RPBE, without dispersion, has the same sign as r²SCAN+rVV10."}], "states": {"about": "All of these are r²SCAN+rVV10's, unless a key names another method. An atom's number is its place in the cell, and a bonded neighbour is any atom within about 1.3 times the sum of the covalent radii. Atoms' moments are Hirshfeld's. A slab's gap and edges are those of the whole thin slab at its k-points, surface states and underside included, so they aren't the material's own. Where a molecule has no bound empty level, its LUMO is a state of its box. The dipole is the whole cell's, and is positive where its positive end is on top. Numbers differ from state to state. Positions are those of the reacting atom, its ligands and their bonded neighbours, or of the atoms around a vacancy, with the vacuum along +z.", "each": [{"state": "the starting surface", "formula": "Mn₂₄Cl₄₈", "bonded_neighbours_Å": {"Mn10": "Cl62 2.41, Cl61 2.41, Cl28 2.46, Cl59 2.59, Cl60 2.59"}, "bonds_that_tie_it_to_the_surface_Å": {"Mn10": [2.41, 2.41, 2.46, 2.59, 2.59]}, "bader_charges_e": {"Mn10": 1.41}, "moments_muB": {"cell": 120.0, "Mn10": 4.63, "sizes on the other Mn": "4.61 to 4.63"}, "gap_eV": {"r²SCAN+rVV10": 2.5, "HSE06-D3(BJ)": 4.2}, "band_edges_from_the_vacuum_eV": {"r²SCAN+rVV10": {"highest_filled": -6.2, "lowest_empty": -3.71}, "HSE06-D3(BJ)": {"highest_filled": -7.09, "lowest_empty": -2.89}}, "dipole_e_Å": 0.0, "positions_Å": "Mn10 12.88 0.41 13.81; Cl28 13.06 0.14 11.37; Cl59 15.41 -0.12 13.95; Cl60 12.34 -2.12 13.95; Cl61 13.61 2.65 14.31; Cl62 10.54 0.65 14.31"}, {"state": "the surface with 1 CF₃COO on its Mn atom and 1 Cl fewer", "formula": "Mn₂₄C₂O₂Cl₄₇F₃", "other_starts_relaxed_by_dft_lie_higher_by_eV": [0.0, 0.09, 0.12], "bonded_neighbours_Å": {"Mn10": "O72 2.10, Cl61 2.37, Cl60 2.45, Cl28 2.48, Cl59 2.63"}, "bonds_that_tie_it_to_the_surface_Å": {"Mn10": [2.37, 2.45, 2.48, 2.63]}, "ligands'_bonds_to_metal_atoms_Å": ["CF₃COO: O72–Mn10 2.10, O78–Mn22 2.31, O78–Mn23 2.18"], "rise_from_its_starting_place_Å": 0.24, "bader_charges_e": {"Mn10": 1.45, "O72": -1.25, "O78": -1.31, "sum over the ligands": -0.84}, "moments_muB": {"cell": 120.0, "Mn10": 4.61, "sizes on the other Mn": "4.60 to 4.63"}, "gap_eV": {"r²SCAN+rVV10": 2.47, "HSE06-D3(BJ)": 4.2}, "band_edges_from_the_vacuum_eV": {"r²SCAN+rVV10": {"highest_filled": -6.26, "lowest_empty": -3.79}, "HSE06-D3(BJ)": {"highest_filled": -7.18, "lowest_empty": -2.98}}, "dipole_e_Å": -0.08, "positions_Å": "Mn10 12.74 0.20 14.05; Mn22 16.08 2.45 13.77; Mn23 15.61 -0.34 11.58; Cl28 13.11 0.09 11.61; Cl59 12.11 -2.36 13.95; Cl60 13.76 2.41 14.37; Cl61 10.43 0.56 14.43; O72 14.36 -0.67 15.05; C73 15.51 -0.30 14.79; C74 16.50 -0.19 15.97; F75 16.53 1.14 16.29; F76 16.10 -0.86 17.04; F77 17.74 -0.55 15.66; O78 15.94 0.15 13.68"}, {"state": "CF₃COOH", "formula": "C₂HO₂F₃", "bonded_neighbours_Å": {"H1": "O2 0.97"}, "bader_charges_e": {"H1": 0.61, "O8": -1.18}}, {"state": "HCl", "formula": "HCl", "bonded_neighbours_Å": {"H1": "Cl2 1.28"}, "bader_charges_e": {"H1": 0.29, "Cl2": -0.29}}, {"state": "the surface without its Mn atom and 2 Cl", "formula": "Mn₂₃Cl₄₆", "bonded_neighbours_Å": {"Cl27": "Mn22 2.41, Mn23 2.41", "Cl58": "Mn21 2.30, Mn22 2.53", "Cl59": "Mn14 2.30, Mn23 2.53", "Mn22": "Cl27 2.41, Cl58 2.53, Cl52 2.53, Cl57 2.61, Cl48 2.61, Cl46 2.66", "Mn23": "Cl27 2.41, Cl59 2.53, Cl52 2.53, Cl44 2.61, Cl55 2.61, Cl50 2.66", "Mn21": "Cl58 2.30, Cl63 2.35, Cl57 2.43, Cl56 2.44", "Mn14": "Cl59 2.30, Cl60 2.35, Cl44 2.43, Cl45 2.44"}, "moments_muB": {"cell": 115.0, "sizes on the other Mn": "4.60 to 4.63"}, "gap_eV": {"r²SCAN+rVV10": 2.47, "HSE06-D3(BJ)": 4.17}, "dipole_e_Å": 0.17, "positions_Å": "Mn14 9.83 -2.12 13.86; Mn21 16.43 2.19 13.86; Mn22 15.44 -0.28 11.58; Mn23 12.49 -2.21 11.58; Cl27 13.07 0.13 11.41; Cl58 15.49 0.10 14.08; Cl59 12.12 -2.10 14.08"}, {"state": "MnCl(CF₃COO)", "formula": "MnC₂O₂ClF₃", "bonded_neighbours_Å": {"Mn1": "O3 2.09, O9 2.11, Cl2 2.17, C4 2.40"}, "bader_charges_e": {"Mn1": 1.41, "Cl2": -0.66, "O3": -1.23, "O9": -1.23}, "moments_muB": {"molecule": 5.0, "Mn1": 4.71, "Cl2": 0.13}, "homo_lumo_gap_eV": {"r²SCAN+rVV10": 3.28, "HSE06-D3(BJ)": 4.83}, "positions_Å": "Mn1 7.81 7.93 7.13; Cl2 6.32 6.53 6.44; O3 9.70 8.80 6.90; C4 9.45 9.49 7.92; C5 10.51 10.51 8.38; F6 11.70 9.92 8.48; F7 10.20 11.04 9.56; F8 10.60 11.50 7.48; O9 8.36 9.39 8.55"}, {"state": "MnCl₂", "formula": "MnCl₂", "bonded_neighbours_Å": {"Mn1": "Cl2 2.16, Cl3 2.16"}, "bader_charges_e": {"Mn1": 1.31, "Cl3": -0.66}, "moments_muB": {"molecule": 5.0, "Mn1": 4.75, "Cl2": 0.13, "Cl3": 0.13}}]}, "run_times": ["r²SCAN+rVV10 relaxation in our DFT code, with the learned potential PET-MAD choosing the steps, 7 runs (69 to 78 atoms): 179 to 908 s each on 16 vCPUs (AMD EPYC, Intel Xeon).", "r²SCAN+rVV10 single point in our DFT code, with a search for lower electronic states, 7 runs (69 to 78 atoms): 123 to 424 s each on 16 vCPUs (AMD EPYC, Intel Xeon).", "search for low forms with the learned potential PET-MAD and D3(BJ), 5 runs (69 to 78 atoms): 584 to 1,474 s each on 16 vCPUs (AMD EPYC, Intel Xeon).", "search for low forms with the learned potential PET-MAD and D3(BJ) (72 atoms): 858 s on 32 vCPUs (AMD EPYC).", "rev-vdW-DF2 single point in our DFT code, with a search for lower electronic states, 4 runs (69 to 78 atoms): 45 to 107 s each on 16 vCPUs (AMD EPYC, Intel Xeon 6975P-C).", "RPBE single point in our DFT code, with a search for lower electronic states, 4 runs (69 to 78 atoms): 33 to 111 s each on 16 vCPUs (AMD EPYC, Intel Xeon).", "HSE06-D3(BJ) single point in our DFT code, with a search for lower electronic states, 3 runs (69 to 72 atoms): 20 to 24 s each on one H200.", "ωB97M-V single point in our DFT code, with a search for lower electronic states, 2 runs (69 to 72 atoms): 53 to 66 s each on one H200.", "anneals by molecular dynamics, and relaxations with a learned potential, and not DFT, 3 runs (69 to 78 atoms): 26 to 120 s each on one shared H100.", "HSE06-D3(BJ) single point in our DFT code, with a search for lower electronic states (78 atoms): 24 s on one H100.", "ωB97M-V single point in our DFT code, with a search for lower electronic states, 2 runs (69 to 78 atoms): 72 to 80 s each on one H100.", "search for a molecule's low forms with the learned potential OrbMol-v2, 4 runs (2 to 9 atoms): 9 to 52 s each on 8 vCPUs (AMD EPYC).", "r²SCAN+rVV10 relaxation of a molecule in our DFT code, with the learned potential OrbMol-v2 choosing the steps, 4 runs (2 to 9 atoms): 13 to 387 s each on 16 vCPUs (AMD EPYC, Intel Xeon).", "r²SCAN+rVV10 single point of a molecule in our DFT code, with a search for lower electronic states, 3 runs (2 to 8 atoms): 37 to 61 s each on 8 vCPUs (AMD EPYC).", "rev-vdW-DF2 single point of a molecule in our DFT code, with a search for lower electronic states, 3 runs (2 to 8 atoms): 21 to 35 s each on 8 vCPUs (AMD EPYC).", "RPBE single point of a molecule in our DFT code, with a search for lower electronic states, 3 runs (2 to 8 atoms): 9 to 20 s each on 8 vCPUs (AMD EPYC).", "HSE06-D3(BJ) single point of a molecule in our DFT code, with a search for lower electronic states, 2 runs (3 to 8 atoms): 15 s each on one H200.", "ωB97M-V single point of a molecule in our DFT code, with a search for lower electronic states, 2 runs (3 to 8 atoms): 19 to 23 s each on one H200.", "HSE06-D3(BJ) single point of a molecule in our DFT code, with a search for lower electronic states (2 atoms): 17 s on 8 vCPUs (AMD EPYC).", "ωB97M-V single point of a molecule in our DFT code, with a search for lower electronic states (2 atoms): 60 s on 8 vCPUs (AMD EPYC).", "r²SCAN+rVV10 single point of a molecule in our DFT code, with a search for lower electronic states (9 atoms): 116 s on 16 vCPUs (Intel Xeon).", "rev-vdW-DF2 single point of a molecule in our DFT code, with a search for lower electronic states (9 atoms): 62 s on 16 vCPUs (Intel Xeon 6975P-C).", "RPBE single point of a molecule in our DFT code, with a search for lower electronic states (9 atoms): 30 s on 16 vCPUs (Intel Xeon 6975P-C).", "HSE06-D3(BJ) single point of a molecule in our DFT code, with a search for lower electronic states (9 atoms): 14 s on one H100.", "ωB97M-V single point of a molecule in our DFT code, with a search for lower electronic states (9 atoms): 22 s on one H100.", "r²SCAN+rVV10 single point of the bulk crystal in our DFT code, with a search for lower electronic states (3 atoms): 7 s on 16 vCPUs (AMD EPYC).", "rev-vdW-DF2 single point of the bulk crystal in our DFT code, with a search for lower electronic states (3 atoms): 6 s on 16 vCPUs (AMD EPYC).", "RPBE single point of the bulk crystal in our DFT code, with a search for lower electronic states (3 atoms): 6 s on 16 vCPUs (AMD EPYC).", "HSE06-D3(BJ) single point of the bulk crystal in our DFT code, with a search for lower electronic states (3 atoms): 14 s on one H100.", "ωB97M-V single point of the bulk crystal in our DFT code, with a search for lower electronic states (3 atoms): 23 s on one H200."]}